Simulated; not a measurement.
{"formula": "Bi3As", "space_group": "Pmm2", "property": "orbital make-up of the electronic states", "method": {"name": "r²SCAN+rVV10, with Löwdin's projections of the states", "program": "our DFT code", "known_error": "In our tests on 61 crystals, our DFT code and VASP agreed within 0.05 eV on a centre and 1 point on a share nine times in ten, but another choice of orbitals often changes a share by 10 to 60% of itself, and typically moves a centre by 0.1 eV, or by 0.3 for an early metal's d and 0.7 for a metal's p."}, "notes": ["Our DFT code projects the states on free atoms' orbitals, made orthogonal by Löwdin's method, and our own script averages over energy, so counts and shares are approximate.", "A shell's centre is the mean energy of the middle 80% of its filled states, over all its element's atoms, and its marks are the means around their 10% and 90% points. Its count includes its share of the bonds, so a formally empty shell has one too.", "Energies are from the Fermi level, and states are counted down to −17 eV. A shell may have gaps between its marks, so its centre is a mean and needn't be a level. Weight in a distant band can pull a mark far out, and the centre too.", "Densities of states are of both spins, and are converged to about 5%, except beside narrow peaks and in dips. Those at the Fermi level are averaged over about 0.1 eV, so beside a steep edge they take in its tail.", "The rest of the states lies in shells that aren't named, such as most elements' outer s, or in no orbital, as between the atoms.", "These states are calculated without spin–orbit coupling, which would split Bi 6p."], "caution": "The crystal's structure or ground state is in some doubt; see the notes after the results.", "structure": {"cell": {"a": 4.287, "b": 6.219, "c": 4.833}, "sites": [["Bi", "1a", 0, 0, 0], ["Bi", "1b", 0, 0.5, 0.1226], ["Bi", "1c", 0.5, 0, 0.5674], ["As", "1d", 0.5, 0.5, 0.4986]], "relaxed_in": "r²SCAN+rVV10", "starting_structure": "a calculated one from the Alexandria database"}, "values": {"filled_shells": {"Bi 6s": {"electrons_per_atom": 1.9, "centre_eV": -10.95, "lower_mark_eV": -13.0, "upper_mark_eV": -6.1}, "Bi 6p": {"electrons_per_atom": 3.0, "centre_eV": -2.91, "lower_mark_eV": null, "upper_mark_eV": -1.0}, "As 4s": {"electrons_per_atom": 1.8, "centre_eV": -10.47, "lower_mark_eV": -12.7, "upper_mark_eV": -6.3}, "As 4p": {"electrons_per_atom": 3.5, "centre_eV": -2.63, "lower_mark_eV": -6.2, "upper_mark_eV": -1.0}}, "states_at_the_fermi_level_per_eV_per_atom": 0.079, "mean_states_per_eV_per_atom_in_ranges_from_the_fermi_level": {"−1.5 to 0 eV": 0.46, "−0.3 to 0 eV": 0.16, "0 to 0.3 eV": 0.06, "0 to 1.5 eV": 0.43}, "shares_at_the_fermi_level_percent": {"Bi 6p": 70, "As 4p": 16, "Bi 6s": 10, "As 4s": 2, "the rest": 2}, "states_at_the_fermi_level_per_eV_per_atom_of_its_element": {"Bi 6s": 0.011, "Bi 6p": 0.074, "As 4s": 0.007, "As 4p": 0.05}}, "ground_state": {"method": "r²SCAN+rVV10", "program": "our DFT code", "energy_above_hull_meV_per_atom": 66, "magnetic_order": "none"}, "notes_on_the_results": {"notes": ["Part of Bi 6p lies far down, among the s bands, which pull its lower mark down to −7.9 eV, so that isn't given as a value.", "Within 1.5 eV of the Fermi level the density of states, per eV and atom and averaged over about 0.1 eV, is highest (0.70) at the lower end of that range. Within 1.5 eV of the Fermi level it is lowest (0.047) at +0.10 eV.", "The remaining notes are on the crystal's structure and ground state.", "Another structure of this formula, one built by analogy with a form of Bi₃Sb, in space group R3m, lies 27 meV per atom below the crystal."]}, "run_times": {"this_property": ["Our DFT code, r²SCAN+rVV10 single point with density of states (4 atoms, 384 k-points, 2,310-point k-mesh for the density of states): 23 s on 16 vCPUs (Intel Xeon)."]}}